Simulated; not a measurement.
{"formula": "FeHPO4", "space_group": "Pnma", "property": "orbital make-up of the electronic states", "method": {"name": "r²SCAN+U (U = 2.5 eV on Fe), with Löwdin's projections of the states", "program": "our DFT code", "known_error": "In our tests on eleven compounds of Cr to Ni, VASP's U, which acts on other orbitals than our DFT code's, gave the d states 1 to 9 points more of the valence edge, in one made the lowest empty state another band's, and moved the d states' centre up by up to 0.4 eV and the anion's p down by up to 0.6 in the five where those were compared, while another choice of orbitals often changes a share by 10 to 60% of itself."}, "notes": ["Our DFT code projects the states on free atoms' orbitals, made orthogonal by Löwdin's method, and our own script averages over energy, so counts and shares are approximate.", "A shell's centre is the mean energy of the middle 80% of its filled states, over all its element's atoms, and its marks are the means around their 10% and 90% points. Its count includes its share of the bonds, so a formally empty shell has one too.", "Energies are from the valence-band top, and states are counted down to −12 eV. A shell may have gaps between its marks, so its centre is a mean and needn't be a level. Weight in a distant band can pull a mark far out, and the centre too.", "The U lowers the filled states of the shell that it acts on and raises the empty ones, so these figures depend on its size.", "The shares of the highest filled and the lowest empty state are means over any states that are degenerate with them. Those within 0.3 eV can differ, since a flatter band nearby can outweigh that state.", "The rest of the states lies in shells that aren't named, such as most elements' outer s, or in no orbital, as between the atoms. At the lowest empty state it is so large that the named shells are a poor description. Most metals' empty p shells aren't projected on, so their neighbours' counts and shares take in part of that weight.", "The remaining notes are on the crystal's structure and ground state.", "In our tests on oxides, the gap in r²SCAN with a U missed measured ones by 0.5 eV on average, and was about as often too wide as too narrow.", "r²SCAN+U can choose the wrong magnetic order, or give one to a crystal that really has none."], "caution": "Some of these results are doubtful; see the notes after them.", "values": {"filled_shells": {"Fe 3d": {"electrons_per_atom": 6.2, "centre_eV": -3.07, "lower_mark_eV": -5.9, "upper_mark_eV": -0.2}, "H 1s": {"electrons_per_atom": 0.4, "centre_eV": -8.86, "lower_mark_eV": -10.3, "upper_mark_eV": -6.2}, "P 3p": {"electrons_per_atom": 1.1, "centre_eV": -6.61, "lower_mark_eV": -8.4, "upper_mark_eV": -3.7}, "O 2p": {"electrons_per_atom": 5.1, "centre_eV": -4.42, "lower_mark_eV": -8.3, "upper_mark_eV": -1.9}}, "shares_within_0.3_eV_of_the_valence_band_top_percent": {"Fe 3d": 94, "O 2p": 5, "the rest": 1}, "shares_within_0.3_eV_of_the_conduction_band_bottom_percent": {"Fe 3d": 83, "O 2p": 4, "P 3p": 1, "the rest": 11}, "shares_of_the_highest_filled_state_percent": {"Fe 3d": 92, "O 2p": 7, "the rest": 1}, "shares_of_the_lowest_empty_state_percent": {"Fe 3d": 43, "H 1s": 3, "O 2p": 3, "P 3p": 1, "the rest": 51}}, "structure": {"cell": {"a": 9.463, "b": 6.039, "c": 5.101}, "sites": [["Fe", "4c", 0.2015, 0.25, 0.3092], ["H", "4a", 0, 0, 0], ["P", "4c", 0.4396, 0.25, 0.8158], ["O", "4c", 0.098, 0.25, 0.6376], ["O", "4c", 0.3541, 0.25, 0.0633], ["O", "8d", 0.0981, 0.5421, 0.1433]], "relaxed_in": "r²SCAN+U (U = 2.5 eV on Fe)", "starting_structure": "a calculated one from the Open Quantum Materials Database"}, "ground_state": {"method": "r²SCAN+U", "program": "our DFT code", "energy_above_hull_meV_per_atom": 57, "magnetic_order": "antiferromagnetic"}, "notes_on_the_results": {"notes": ["What a shell has below the lowest energy that is counted, as in the 2s bands of N, O and F, is left out, so its count can be short. That limit may run through a band here, so the marks and centres of H 1s may depend on it.", "The remaining notes are on the crystal's structure and ground state.", "The electrons with a U may settle in several states, and this is the lowest that a search found in this cell."]}, "run_times": {"this_property": ["Our DFT code, r²SCAN+U single point with density of states (28 atoms, 60 k-points, 594-point k-mesh for the density of states, spin-polarised): 82 s on 16 vCPUs (AMD EPYC)."]}}